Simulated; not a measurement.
{"formula": "DyCo12B6", "space_group": "R-3m", "property": "relaxed structure and formation energy", "method": {"name": "r²SCAN", "program": "our DFT code", "known_error": "On magnetic metals in our tests, it missed measured formation enthalpies by 0.08 eV per atom and volumes by 2% on average. Its competing phases and elements may have used one too. Put on one zero, their energies agreed within 0.13 meV per atom in nine of ten, but about one magnetic run in fifty ended in another state."}, "notes": ["A learned potential took the relaxation's first steps, and DFT finished it. No distortion of lower symmetry was looked for, except any that an order of spins or orbitals brings, so the crystal may be unstable against one.", "The hull is built from a list of measured and predicted phases of these elements, in the same method. Most of those were relaxed by a learned potential and then loosely by DFT, which in a few left the potential's cell as it was.", "The states at the Fermi level are averaged over about 0.1 eV.", "A label such as Co1 counts that element's sites, in the structure's order.", "Our list of phases has no other structure of this formula, so none was compared.", "Dy is calculated as trivalent, with its 4f electrons held in the core, so their moment and levels are left out. Its PAW file is pslibrary's, regenerated with an added f projector that was set by agreement with VASP.", "Holding 4f in the core leaves false steps in formation energy from one lanthanide to the next. The energy above the hull mostly cancels these steps. r²SCAN puts the magnetic metals Cr, Fe and Co too low in energy beside many of their compounds, so one that has been made can seem unstable, most of all where that element is among its competing phases. In our tests, the formation energies of CoSb, Co₂P, Zr₂Co, HfCo₂, FeGe, FeSi and Cr₃Si lay about 0.1 to 0.2 eV per atom above measured ones, but those of Pt's alloys with Cr or Fe (CrPt₃, FePt, FePt₃ and Fe₃Pt) lay about as far below. A frozen 4f shell overstates the lanthanides' contraction.", "r²SCAN can give a metal moments that are too large, or that the real one lacks, and can choose the wrong order."], "values": {"formation_energy_eV_per_atom": -0.251, "energy_above_hull_meV_per_atom": 23, "band_gap_eV": 0.0, "states_at_fermi_level_per_eV_per_atom": 0.58, "unenhanced_sommerfeld_coefficient_mJ_per_K2_per_mol_of_atoms": 1.37, "density_g_per_cm3": 8.39, "volume_Å3_per_atom": 9.74, "magnetic_order_without_4f_moments": "ferromagnetic", "kind_of_order_is_decided_in_this_method": true, "net_moment_without_4f_moments_μB_per_formula_unit": 9.56, "dimensions_of_bonding": 3, "is_polar": false, "nearest_neighbours_Å": {"Co–B": 2.01, "Dy–B": 3.0}, "neighbours": {"Dy": "6 B at 3.00 Å and 18 Co (6 at 3.07 and 12 at 3.21 Å)", "Co1": "4 B (2 at 2.01 and 2 at 2.02 Å), 7 Co (2 at 2.45, 3 at 2.48 and 2 at 2.51 Å) and 2 Dy at 3.21 Å", "Co2": "3 B (1 at 2.09 and 2 at 2.11 Å), 9 Co at 2.45 to 2.54 Å and 1 Dy at 3.07 Å [1 more B at 2.79 Å]", "B": "7 Co at 2.01 to 2.11 Å and 1 Dy at 3.00 Å [BCo₇Dy square antiprism]"}, "lowest_mixture_of_other_formulas": [{"formula": "DyCo4B4", "space_group": "P4_2/n", "share_of_atoms": 0.474, "formation_energy_eV_per_atom": -0.452, "structure_is_by_analogy": true}, {"formula": "Co", "share_of_atoms": 0.316}, {"formula": "CoB", "space_group": "Pnma", "share_of_atoms": 0.21, "formation_energy_eV_per_atom": -0.287, "structure_is_from": "the Materials Project"}], "energy_above_that_mixture_meV_per_atom": 23}, "structure": {"cell": {"a": 9.337, "c": 7.352}, "sites": [["Dy", "3a", 0, 0, 0], ["Co", "18g", 0.3675, 0, 0.5], ["Co", "18h", 0.0906, 0.9094, 0.3668], ["B", "18h", 0.1494, 0.8506, 0.6197]], "relaxed_in": "r²SCAN", "before_relaxation": {"source": "a calculated one from the Materials Project", "space_group": "R-3m", "cell": {"a": 9.379, "c": 7.409}, "sites": [["Dy", "3a", 0, 0, 0], ["Co", "18g", 0.3675, 0, 0.5], ["Co", "18h", 0.09, 0.91, 0.3662], ["B", "18h", 0.148, 0.852, 0.6198]]}}, "notes_on_the_results": {"notes": ["The formation energy is relative to hcp Dy (taken without spin, though weak 5d moments would lower that metal by about 20 meV per atom in r²SCAN with 4f frozen), ferromagnetic fcc Co (lower in r²SCAN than its usual form) and α-rhombohedral B.", "The relaxed crystal is itself among the listed phases, one from the Materials Project, and the Materials Project or the COD lists a sample in its space group."]}, "run_times": {"relaxation_and_ground_state": ["The learned potential PET-OMat, first guess at the structure, which DFT may not use (19 atoms): 8 s on 4 vCPUs (AMD EPYC).", "Our DFT code, r²SCAN single point, 9 runs: from 11 s (19 atoms, 4×4×4 k-mesh, spin-polarised) to 4.5 min (38 atoms, 8×8×8 k-mesh, spin-polarised) on 4 vCPUs, summing to 13 min.", "Our DFT code, r²SCAN single point, 4 runs (spin-polarised): from 15 s (19 atoms, 275 k-points, light settings) to 71 s (38 atoms, 8×8×8 k-mesh) on 16 vCPUs, summing to 2.4 min.", "Our DFT code, r²SCAN single point, 3 runs (spin-polarised): from 4 s (38 atoms, 175 k-points, light settings) to 14 s (76 atoms, 256 k-points) on one H100 GPU, summing to 24 s.", "Our DFT code, r²SCAN relaxation, 2 runs (spin-polarised): 4 s (19 atoms, 208 k-points, 5 steps) and 7 s (38 atoms, 120 k-points, 6 steps) on one H100 GPU.", "Our DFT code, r²SCAN relaxation, 3 runs (spin-polarised, 6 steps): from 49 s (38 atoms, 5×5×5 k-mesh) to 3.1 min (76 atoms, 60 k-points) on 16 vCPUs (AMD EPYC), summing to 5.0 min.", "Our DFT code, r²SCAN single point (19 atoms, 275 k-points, spin-polarised, light settings): 2.1 min on 4 vCPUs (Intel Xeon 6975P-C).", "Our DFT code, r²SCAN single point, 2 runs (19 atoms, 275 k-points, spin-polarised, light settings): 2.5 to 3.5 min each on 16 vCPUs (AMD EPYC).", "Our DFT code, r²SCAN single point (19 atoms, 275 k-points, spin-polarised, light settings): 94 s on one H100 GPU.", "Our DFT code, r²SCAN single point, 2 runs (spin-polarised, light settings): 4.7 min (38 atoms, 216 k-points) and 81 min (76 atoms, 128 k-points) on 32 vCPUs (Intel Xeon).", "Our DFT code, r²SCAN single point, with its SCF unconverged, 2 runs (19 atoms, 275 k-points, spin-polarised, light settings): 9.8 to 13 min each on 4 vCPUs.", "Our DFT code, r²SCAN single point, with its SCF unconverged (76 atoms, 128 k-points, spin-polarised, light settings): 23 min on 16 vCPUs (AMD EPYC).", "Our DFT code, r²SCAN single point with band energies (19 atoms, 1,024 k-points, bands at 164 k-points, spin-polarised): 3.0 min on 4 vCPUs (Intel Xeon 6975P-C).", "Together these used 58 vCPU-hours and 2.2 min of an H100."]}}